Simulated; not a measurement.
{"formula": "AgInP2Se6", "space_group": "P-31c", "property": "lattice thermal conductivity", "of": {"temperature_K": 300}, "method": {"name": "the phonons' Boltzmann equation with three-phonon, four-phonon and isotope scattering, and wave-like tunnelling between branches, on forces from r²SCAN+rVV10", "program": "The DFT code, phono3py 4.13 and FourPhonon 1.3, with our own scripts for the force constants", "known_error": "In our tests near 300 K, some in PBEsol, crystals that were too anharmonic for this method or had imaginary modes came out at 0.3 to 4 times the measured value."}, "notes": ["Wavevectors q are in the reciprocal axes of the conventional cell.", "The remaining notes are on the crystal's structure and ground state.", "r²SCAN+rVV10 puts Cu's and Ag's filled d levels too high, so such a compound's gap is typically 0.6 to 1.1 eV too narrow, and can close."], "caution": "Some of these results are doubtful; see the notes after them.", "structure": {"cell": {"a": 6.492, "c": 13.416}, "sites": [["Ag", "2c", "1/3", "2/3", 0.25], ["In", "2a", 0, 0, 0.25], ["P", "4f", "1/3", "2/3", 0.6656], ["Se", "12i", 0.0159, 0.3373, 0.6183]], "relaxed_in": "r²SCAN+rVV10", "starting_structure": "a measured one from the Crystallography Open Database"}, "values": {"conductivity_W_per_m_K": null}, "ground_state": {"method": "r²SCAN+rVV10", "program": "dft", "energy_above_hull_meV_per_atom": 0, "magnetic_order": "none"}, "notes_on_the_results": {"notes": ["The conductivity isn't settled, since at 300 K the calculated widths of its phonons are on average 8.7% of their frequencies, and we trust this perturbation theory only up to 8%. The fitted force constants give no imaginary phonon.", "Much of the heat would pass by tunnelling between modes, which this method overestimates in a crystal of weakly bound layers, chains or molecules. The solution itself came to 0.47 W/(m K), as a mean over directions. That and the figures below may be far off, and count as no values. In our tests, crystals that were too anharmonic mostly came out at 0.4 to 0.9 times their measured conductivities, but CuI at 4 times. The force constants were fitted to the forces in 70 randomly displaced supercells, with Born charges found by perturbation theory with r²SCAN.", "By direction, the solution came to 0.58 W/(m K) in the plane of a and b, and 0.26 along c. The lowest isn't settled, since much of it is tunnelling between modes, which this method overestimates across weakly bound layers or chains.", "The heat capacity is 1.56 MJ/(m³ K). In displacements as large as classical thermal motion's, the cubic forces are 18% of the harmonic ones. The strongest bonds set that figure, which says little of a loosely held atom. Over all the modes, most of which carry little heat, the phonons' widths are on average 8.7% of their frequencies. Four-phonon collisions make 23% of the scattering of those that carry the heat.", "Half of the heat is carried by phonons below 27 cm⁻¹, and nine tenths below 171, in a spectrum that reaches 458 and whose widest gap runs from 310 to 425. Half is carried by free paths of over 11 nm, in modes that hold 0.37% of the heat capacity. Half is carried by phonons that are faster than 1.6 km/s, and half by those that live longer than 4.9 ps. These medians follow whichever modes still carry the heat, so more scattering can raise them.", "By frequency, in steps of 50 cm⁻¹ from zero, the shares of the heat are 72, 11, 5, 4, 0, 0, 0, 0 and 6%, with 1% above 450. By branch, counted from the lowest at each wavevector, the first 6 carry 17, 15, 7, 2, 11 and 10%, and the other 54 together 38%.", "These are the 8 modes with the largest shares of the heat on this mesh of 405 wavevectors, each with its number of equivalent wavevectors, its frequency, speed and lifetime, and their joint share: branch 5 at q = (1/9, 0, 0), ×6, 26 cm⁻¹, 3.8 km/s, 8.1 ps, 9.2%; branch 6 at q = (1/9, 0, 1/5), ×12, 27 cm⁻¹, 3.4 km/s, 5.4 ps, 8.1%; branch 1 at q = (1/9, 0, 1/5), ×12, 14 cm⁻¹, 1.6 km/s, 20 ps, 6.8%; branch 2 at q = (1/9, 0, 1/5), ×12, 16 cm⁻¹, 2.0 km/s, 10 ps, 5.5%; branch 2 at q = (1/9, 0, 0), ×6, 15 cm⁻¹, 2.1 km/s, 14 ps, 5.2%; branch 1 at q = (1/9, 0, 0), ×6, 9 cm⁻¹, 1.3 km/s, 27 ps, 3.8%; branch 3 at q = (0, 0, 1/5), ×2, 12 cm⁻¹, 2.3 km/s, 32 ps, 3.4%; branch 7 at q = (1/9, 0, 2/5), ×12, 31 cm⁻¹, 2.6 km/s, 4.9 ps, 3.4%. The modes nearest Γ also stand for the longer waves that the mesh misses, so their shares, and those of the lowest frequencies, depend on the mesh. The four-phonon rates are sampled at random, so the lifetime and share of a mode that is scattered mostly that way can be far off.", "It would be 24% higher without four-phonon scattering, 1% higher with one isotope of each element, and the same by relaxation times, which treat every collision as resisting the flow. Tunnelling between modes gives 35% of it, or 0.16 W/(m K), which is left out of the shares of the heat above. Our own correction for the longest sound waves, which phono3py's mesh samples poorly, gives 11% of the conductivity. In grains of 100 nm, whose walls scatter every phonon, it is 0.42 W/(m K), or 89% as much. That includes 0.16 W/(m K) of tunnelling, which was calculated again with the walls' scattering added to the modes' widths. Of the heat in those grains, tunnelling aside, half is carried below 30 cm⁻¹ and nine tenths below 190, and the lowest three branches carry 34%. Tunnelling isn't calculated again for the mean values without four-phonon scattering and with one isotope of each element, but is held at 0.16 W/(m K).", "By the fitted force constants, the lowest optical mode at Γ is 24 cm⁻¹, moving the atoms mostly perpendicular to c, with 56% of its kinetic energy on Se, 20% on Ag and 17% on In; and the lowest mode of the waves that double the cell, at A, is 16 cm⁻¹, moving the atoms mostly perpendicular to c, with 60% of its kinetic energy on Se, 16% on Ag and 16% on In. Under 40 cm⁻¹ the fit can be off by tens of cm⁻¹, and can hide a weak instability. A mode can be low because its atoms are heavy, so these shares needn't show which atom is held most loosely.", "At 300 K its phonons are strongly damped. Heat then also shifts their frequencies, which is left out, and can change the value by a third or more.", "A separate calculation of its harmonic spectrum, by frozen waves, found no imaginary mode at its own wavevectors."]}, "run_times": {"this_property": ["Drawing of randomly displaced supercells: 2 s on 4 vCPUs (AMD EPYC).", "r²SCAN+rVV10 single point, 29 runs: from 38 s (80 atoms, 3 k-points) to 6.1 min (60 atoms, 6 k-points) on 4 vCPUs, summing to 56 min.", "r²SCAN+rVV10 single point, 44 runs: from 16 s (60 atoms, 6 k-points) to 1.8 min (100 atoms, 4 k-points) on 16 vCPUs, summing to 29 min.", "r²SCAN+rVV10 single point (100 atoms, 4 k-points): 3 s on one H100 GPU.", "r²SCAN DFPT permittivity and Born charges with their ground state (20 atoms, 75 k-points, further k-points of its own for the field's response): 7.2 min on 4 vCPUs (Intel Xeon 6975P-C).", "phono3py and FourPhonon, phonon Boltzmann transport with three-phonon scattering and randomly sampled four-phonon processes, after a fit of force constants to given forces (20 atoms, 405 three-phonon q-points): 9.0 min on 16 vCPUs (AMD EPYC).", "Together these used 14 vCPU-hours and 3 s of an H100."]}}